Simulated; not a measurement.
{"formula": "SrZnBe2F8", "space_group": "C2/m", "property": "band gap", "method": {"name": "HSE06, without phonons or spin–orbit coupling, but for the values that name the coupling", "program": "dft"}, "notes": ["HSE06's band edges were sought on its k-mesh, at points where the ground state's bands lie at or near their edges, and where its own levels pointed to a narrower gap. So a place that symmetry doesn't fix is usually taken from those bands, and is only rough.", "Coordinates of k are in the reciprocal axes of the conventional cell."], "structure": {"cell": {"a": 7.822, "b": 5.291, "c": 7.295, "beta": 94.27}, "sites": [["Sr", "2a", 0, 0, 0], ["Zn", "2c", 0, 0, 0.5], ["Be", "4i", 0.3748, 0, 0.721], ["F", "4i", 0.2461, 0, 0.5546], ["F", "4i", 0.3018, 0, 0.9133], ["F", "8j", 0.0131, 0.2561, 0.2857]], "relaxed_in": "r²SCAN", "starting_structure": "a calculated one from the Alexandria database"}, "values": {"band_gap_eV": 8.5, "gap_type": "indirect", "valence_top_at": "near k = (0.71, 0.39, 0.21)", "conduction_bottom_at": "Γ", "least_direct_gap_eV": 8.71, "least_direct_gap_at": "Γ", "band_gap_with_spin_orbit_eV": 8.5}, "ground_state": {"method": "r²SCAN", "program": "dft", "energy_above_hull_meV_per_atom": 38, "band_gap_eV": 6.72, "magnetic_order": "none"}, "notes_on_the_results": {"notes": ["Spin–orbit coupling doesn't change the gap in r²SCAN on this structure, and so is taken not to change HSE06's."], "on_the_method": {"known_error": "In our tests on 19 halides to which it gave over 6 eV, HSE06 was 2 eV narrower than the measured gap on average."}}, "run_times": {"this_property": ["HSE06 single point with band energies (12 atoms, 32 k-points, bands at 1 k-point): 15 s on 16 vCPUs (AMD EPYC).", "r²SCAN+SOC single point with band energies (12 atoms, 64 k-points, with a search for the band edges over many further k-points): 17 s on 16 vCPUs (AMD EPYC).", "Together these used 8.5 vCPU-minutes.", "Of these, the runs added for a study of the band edges with spin–orbit coupling (methods run: r²SCAN+SOC) used 4.5 vCPU-minutes.", "A calculation may also rest on runs that weren't added for it."]}}